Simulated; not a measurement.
{"formula": "LuPO4", "space_group": "I4_1/a", "property": "relaxed structure and formation energy", "method": {"name": "r²SCAN", "program": "dft", "known_error": "On oxides and halides in our tests, it missed measured formation enthalpies by 0.07 eV per atom and volumes by 1% on average. Its competing phases and elements may have used any of our builds. Put on one zero, their energies agreed within 0.13 meV per atom in nine of ten, but about one magnetic run in fifty ended in another state."}, "notes": ["A learned potential took the relaxation's first steps, and DFT finished it. No distortion of lower symmetry was looked for, except any that an order of spins or orbitals brings, so the crystal may be unstable against one.", "The hull is built from a list of measured and predicted phases of these elements, in the same method. Most of those were relaxed by a learned potential and then loosely by DFT, which in a few left the potential's cell as it was.", "The formation energy is relative to hcp Lu (ferromagnetic in r²SCAN, unlike the real metal; the moments lower that metal by about 25 meV per Lu atom), black P (measured enthalpies usually start from red P or else from white P, which lies higher) and O₂ molecules.", "A real form can lie above another if it is made at high pressure or temperature. DFT can also misrank two forms, as r²SCAN puts rutile above anatase, and hcp Co above bcc.", "The gap in r²SCAN is typically 20 to 30% too narrow, by our tests."], "values": {"formation_energy_eV_per_atom": -3.183, "energy_above_hull_meV_per_atom": 78, "cohesive_energy_eV_per_atom": 6.36, "band_gap_eV": 6.56, "gap_is_direct": false, "least_direct_gap_eV": 6.62, "density_g_per_cm3": 7.18, "volume_Å3_per_atom": 10.4, "magnetic_order": "none", "dimensions_of_bonding": 3, "is_polar": false, "nearest_neighbours_Å": {"P–O": 1.55, "Lu–O": 2.3}, "neighbours": {"Lu": "8 O (4 at 2.30 and 4 at 2.37 Å) [LuO₈ triangular dodecahedron]", "P": "4 O at 1.55 Å", "O": "1 P at 1.55 Å and 2 Lu at 2.30 and 2.37 Å"}, "shortest_distances_of_other_pairs_Å": {"Lu–Lu": 3.64}, "lowest_mixture_of_other_formulas": [{"formula": "Lu2P4O13", "space_group": "C222_1", "share_of_atoms": 0.792, "formation_energy_eV_per_atom": -2.88, "structure_is_by_analogy": true}, {"formula": "Lu2O3", "space_group": "Ia-3", "share_of_atoms": 0.208, "formation_energy_eV_per_atom": -3.86, "structure_is_from": "the Materials Project"}], "energy_above_that_mixture_meV_per_atom": -100}, "measured": ["Measured on LuPO4 (I41/amd): band gap 8.3 eV.", "Measured on LuPO4 (I41/amd): band gap 8.27 eV (approximate).", "Measured on LuPO4 (I41/amd): band gap 8.27 eV (approximate value).", "Measured on LuPO4 (I41/amd): density 6.53 g/cm³.", "Measured on LuPO4 (I41/amd): formation enthalpy -1956 kJ/mol (powder, 298.15 K, oxide-melt solution calorimetry).", "Measured on LuPO4 (I41/amd): formation enthalpy -1956 kJ/mol, or -3.378 eV/atom (powder, 298.15 K, oxide-melt solution calorimetry).", "Measured on LuPO4 (I41/amd): optical gap 8.6 eV (host exciton creation energy).", "Measured on LuPO4 (I41/amd): volume 11.44 Å³/atom (298 K, diffraction).", "Measured on LuPO4 (I41/amd): volume 11.40 Å³/atom (diffraction)."], "structure": {"origin_choice": 2, "cell": {"a": 4.763, "c": 11.003}, "sites": [["Lu", "4a", 0, 0.25, 0.125], ["P", "4b", 0, 0.25, 0.625], ["O", "16f", 0.1295, 0.0065, 0.6994]], "relaxed_in": "r²SCAN", "before_relaxation": {"source": "a calculated one from the Materials Project", "space_group": "I4_1/a", "origin_choice": 2, "cell": {"a": 4.779, "c": 11.048}, "sites": [["Lu", "4a", 0, 0.25, 0.125], ["P", "4b", 0, 0.25, 0.625], ["O", "16f", 0.1321, 0.0056, 0.6994]]}}, "notes_on_the_results": {"notes": ["Through its 8 O, Lu shares edges with 4 Lu, and corners with 8 P. Through its 4 O, P shares corners with 8 Lu.", "The crystal lies 78 meV per atom above another structure of this formula, a measured one (COD 9013507) in space group I4_1/amd. That structure has a formation energy of −3.261 eV per atom and 11.5 Å³ per atom, and is listed with 12 atoms in its primitive cell. On its own mesh of k-points, that structure's gap is 6.9 eV in r²SCAN.", "The relaxed crystal is itself among the listed phases, one from the Materials Project, and the Materials Project or the COD lists a sample in its space group.", "No moments survive from a start with parallel spins.", "The band gap is indirect, from a point near k = (0.05, 0.24, 0.02) to a point near k = (0.21, 0.47, 0). The least direct gap lies at a point near k = (0.2, 0.48, 0). Here k is in the reciprocal axes of the conventional cell."]}, "run_times": {"relaxation_and_ground_state": ["r²SCAN single point, 2 runs (12 atoms): 9 s (75 k-points, spin-polarised) and 10 s (288 k-points) on 4 vCPUs (AMD EPYC).", "r²SCAN relaxation (12 atoms, 75 k-points, 5 steps): 10 s on 4 vCPUs (AMD EPYC).", "r²SCAN single point with band energies, 3 runs (12 atoms, 75 k-points): from 8 s (bands at 26 k-points) to 17 s (bands at 82 k-points) on 4 vCPUs (AMD EPYC), summing to 33 s.", "Together these used 4.1 vCPU-minutes."]}}